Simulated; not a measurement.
{"formula": "Y2Se2S", "space_group": "Immm", "property": "orbital make-up of the electronic states", "method": {"name": "r²SCAN+rVV10, with Löwdin's projections of the states", "program": "our DFT code", "known_error": "In our tests on 61 crystals, our DFT code and VASP agreed within 0.05 eV on a centre and 1 point on a share nine times in ten, but another choice of orbitals often changes a share by 10 to 60% of itself, and typically moves a centre by 0.1 eV, or by 0.3 for an early metal's d and 0.7 for a metal's p."}, "notes": ["Our DFT code projects the states on free atoms' orbitals, made orthogonal by Löwdin's method, and our own script averages over energy, so counts and shares are approximate.", "A shell's centre is the mean energy of the middle 80% of its filled states, over all its element's atoms, and its marks are the means around their 10% and 90% points. Its count includes its share of the bonds, so a formally empty shell has one too.", "Energies are from the valence-band top, and states are counted down to −17 eV. A shell may have gaps between its marks, so its centre is a mean and needn't be a level. Weight in a distant band can pull a mark far out, and the centre too.", "The shares of the highest filled and the lowest empty state are means over any states that are degenerate with them. Those within 0.3 eV can differ, since a flatter band nearby can outweigh that state.", "The rest of the states lies in shells that aren't named, such as most elements' outer s, or in no orbital, as between the atoms. Most metals' empty p shells aren't projected on, so their neighbours' counts and shares take in part of that weight.", "The d shell of Y is wide enough to take in part of the neighbours' states, so its weight in the filled states can be too high.", "These states are calculated without spin–orbit coupling, which would split Se 4p.", "The remaining notes are on the crystal's structure and ground state.", "The gap in r²SCAN+rVV10 is typically 20 to 30% too narrow, by our tests."], "structure": {"cell": {"a": 3.971, "b": 5.656, "c": 12.222}, "sites": [["Y", "4i", 0, 0, 0.1567], ["Se", "4j", 0.5, 0, 0.3223], ["S", "2b", 0, 0.5, 0.5]], "relaxed_in": "r²SCAN+rVV10", "starting_structure": "a calculated one, made by putting other elements into a structure from the Materials Project or the Crystallography Open Database and relaxing it with the learned potential PET-OMat"}, "values": {"filled_shells": {"Y 4d": {"electrons_per_atom": 1.8, "centre_eV": null, "lower_mark_eV": null, "upper_mark_eV": -1.1}, "Se 4p": {"electrons_per_atom": 4.7, "centre_eV": -1.8, "lower_mark_eV": -3.1, "upper_mark_eV": -0.7}, "S 3p": {"electrons_per_atom": 4.8, "centre_eV": -2.23, "lower_mark_eV": -3.4, "upper_mark_eV": -0.8}}, "shares_within_0.3_eV_of_the_valence_band_top_percent": {"Se 4p": 78, "S 3p": 14, "Y 4d": 7, "the rest": 2}, "shares_within_0.3_eV_of_the_conduction_band_bottom_percent": {"Y 4d": 81, "Se 4p": 10, "S 3p": 1, "the rest": 8}, "shares_of_the_highest_filled_state_percent": {"Se 4p": 81, "S 3p": 15, "Y 4d": 3, "the rest": 1}, "shares_of_the_lowest_empty_state_percent": {"Y 4d": 83, "Se 4p": 8, "the rest": 9}}, "ground_state": {"method": "r²SCAN+rVV10", "program": "our DFT code", "energy_above_hull_meV_per_atom": 37, "magnetic_order": "none"}, "notes_on_the_results": {"notes": ["Part of Y 4d lies far down, among the s bands, which pull its lower mark down to −11.0 eV, and can pull its centre too, which comes out at −3.06 eV, so neither is given as a value.", "The remaining notes are on the crystal's structure and ground state.", "The crystal lies 37 meV per atom above another structure of this formula, one built by analogy with a form of Sm₂Se₂S, in space group Cmcm."]}, "run_times": {"this_property": ["Our DFT code, r²SCAN+rVV10 single point with density of states (5 atoms, 7×7×7 k-mesh, 15×15×15 k-mesh for the density of states): 15 s on 16 vCPUs (AMD EPYC)."]}}